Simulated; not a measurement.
{"step": "Ru(dmpd)* → Ru* + dmpd*", "abbreviations": {"dmpd": "2,4-dimethylpentadienyl, C7H11"}, "face": "Ru(10-11)", "about": "Part of a network of reactions for the thermal atomic layer deposition of Ru on itself. The slab was cut from the crystal at rev-vdW-DF2's lattice (a = 2.711, c = 4.276 Å), and is 6.5 Å thick, with its lowest 50% of atoms held. In rev-vdW-DF2 its surface energy is 10% above that of the lowest face that was tried, (0001). In rev-vdW-DF2's tests of this slab with Cl, CO and an adatom, a finer k-mesh than the energies' moved an energy of adsorption by up to 0.02 eV (1.0%), a wider cell (where the site was the same) by 0.008 eV (0.4%), and more held layers by 0.09 eV (4.8%), where the percentages are of those energies' mean size.", "method": "Plane-wave PAW DFT in our DFT code. rev-vdW-DF2 made the structures and vibrations, from starts that learned potentials proposed, and r²SCAN+rVV10, optB88-vdW and RPBE are single points on those structures. optB88-vdW is close kin to rev-vdW-DF2, so their agreement shows little, and RPBE has no dispersion, so it binds large fragments too weakly. A star marks what is adsorbed. Each fragment is alone in its cell on a clean face, where a film that grows is crowded and rough. Energies are electronic, with no zero-point energy unless they say so. The slab is Ru56, with its lowest 28 atoms held, in a cell of 0.93 nm² by 25 Å, with a dipole correction. Its k-mesh is 2×2 shifted for structures and 3×3 for energies, which are extrapolated from a Gaussian smearing of 0.2 eV. Each energy had a search for lower electronic states. rev-vdW-DF2's also tested for a magnet, and the other methods have spin only where it found one. Wavenumbers are with the slab held still, so by the reduced mass the stretch of a bond to one of its atoms is too low, by up to about half where that atom is much the lighter. Reactants and products are each at their lowest found, and apart, from runs that aren't among those timed here. Atoms count as bonded within 1.22 times the sum of their covalent radii plus 0.1 Å, and hollows of different stacking aren't told apart.", "search": "The learned potential PET-MAD began 32 scans, and refined the lowest, which it also tried at 24 other places. Another learned potential climbed from 32 copies of the lowest tops. A second search began from a low pose of Ru(dmpd)* that DFT had relaxed. DFT tried 3 of the lowest paths, and a lower one may exist. Moves between sites and conformers are taken to be faster than the step. One calculator jumped between all these structures, which is the likely cause of any warning on its trajectory's energy.", "known_errors": ["Against 15 barriers of small molecules on Ru, Rh, Ir and NiAl, derived from measurements (three are those of functionals that match molecular beams, one of them RPBE), the mean absolute error was 0.41 eV (46% of the mean size) in rev-vdW-DF2, 0.50 (55%) in r²SCAN+rVV10, 0.35 (39%) in optB88-vdW and 0.16 (18%) in RPBE. On average rev-vdW-DF2 put the 7 from the gas 0.56 eV (77%) too low, the 5 splittings on the surface 0.29 eV (31%) too low and the 3 recombinations 0.28 eV (22%) too high. In rev-vdW-DF2, 29 differences between them of over 0.2 eV (0.87 on average) were 58% off, and 86% had the right sign. So rev-vdW-DF2 missed our pass mark (0.2 eV and 25%, with differences under 50% off and 85% right in sign). RPBE met it. Trends between faces are barely tested. No measured case had a halogen, a precursor or a large ligand, or was on Mo or a silicide.", "In all 26 whole reactions that were checked against tabulated enthalpies (of metal halides, carbonyls and RuO₄), all four methods put the way from the gaseous precursor to the film too far uphill, by a mean 1.6 to 1.9 eV a molecule (47% to 57% of the mean size). Their spread doesn't show this error, and how it's shared among the steps is unknown.", "A random 162 steps were searched again on PET-MAD alone, about three times as hard and from another seed. In rev-vdW-DF2 its top was over 0.1 eV lower (about 14% of a typical barrier) in 24, and that much higher in 11. Only 10 of the lower ones were converged saddles that lead to the products, and those were at most 0.5 eV lower.", "As a test of the program alone, VASP made r²SCAN+rVV10 single points on the same structures for 1099 steps of smaller fragments without spin. Its barriers differed from our DFT code's by a mean 0.004 eV (0.6% of their mean size), and by at most 0.03."], "outcome": "On the lowest proposed path DFT found no saddle, and its start relaxed straight to the products. The top is no stationary point: DFT relaxed it with its reacting coordinates held where PET-MAD's path was highest, and with springs on any other bond within the adsorbate that was about to part.", "top_above_the_reactants_eV": {"r²SCAN+rVV10": 0.47, "optB88-vdW": 0.47, "RPBE": 0.58}, "reaction_energy_eV": {"rev-vdW-DF2": -0.09, "r²SCAN+rVV10": -0.05, "optB88-vdW": 0.02, "RPBE": 0.01, "range": "0.11 eV, of values near zero (0.11 eV without RPBE)", "signs": "too near zero to tell"}, "rates": {"about": "By transition-state theory, at kT/h over the highest in free energy of the top and the two sides, with no tunnelling, diffusion or count of equivalent paths. Where two fragments meet, a constant is per site, and is to be multiplied by both coverages. The adsorbate's atoms vibrate harmonically on a rigid slab, with imaginary modes and those under 50 cm⁻¹ raised to that, which understates the entropy of what is loosely bound.", "°C": [200, 300, 400], "forward": {"rev-vdW-DF2_zero_point_change_to_the_top_eV": -0.09, "rev-vdW-DF2_prefactor_over_the_top_at_300_°C_per_s": "5.6e+12", "log10_rate_constant_per_s": {"rev-vdW-DF2": [9.2, 9.9, 10.4], "r²SCAN+rVV10": [8.6, 9.4, 9.9], "optB88-vdW": [8.7, 9.4, 10.0], "RPBE": [7.5, 8.4, 9.1], "range": [1.7, 1.5, 1.3], "range_without_RPBE": [0.6, 0.5, 0.5]}}, "backward": {"rev-vdW-DF2_zero_point_change_to_the_top_eV": -0.02, "rev-vdW-DF2_prefactor_over_the_top_at_300_°C_per_s": "4.2e+12", "log10_rate_constant_per_s": {"rev-vdW-DF2": [7.5, 8.4, 9.1], "r²SCAN+rVV10": [7.3, 8.2, 8.9], "optB88-vdW": [8.1, 8.9, 9.5], "RPBE": [6.8, 7.9, 8.6], "range": [1.3, 1.0, 0.9], "range_without_RPBE": [0.8, 0.7, 0.6]}}}, "in_rev-vdW-DF2": {"apart": {"Ru(dmpd)*": "Ru to 5 Ru; C to 2 Ru; H to 1 Ru; C to 1 Ru (×3)", "Ru*": "Ru to 4 Ru", "dmpd*": "C to 2 Ru (×3); H to 1 Ru (×3); C to 1 Ru (×2)"}, "along_the_path": {"top": {"eV_against_the_top_on_the_structures_mesh": 0.0, "parting_Ru1–C13_Å": 3.31, "bonded": "Ru to 4 Ru; C to 2 Ru (×2); C to 1 Ru (×3)"}, "after": {"eV_against_the_top_on_the_structures_mesh": -0.01, "parting_Ru1–C13_Å": 3.16, "bonded": "Ru to 4 Ru; C to 2 Ru (×2); C to 1 Ru (×3)"}}, "at_the_top": {"bonds_to_the_slab_Å": {"Ru1–Ru(s)": [2.39, 2.46, 2.53, 2.63], "C2–Ru(s)": [2.17, 2.42], "C5–Ru(s)": [2.14], "C10–Ru(s)": [2.24], "C12–Ru(s)": [2.17], "C13–Ru(s)": [2.35, 2.37]}, "own_bonds_Å": {"C2–C5": 1.45, "C5–C6": 1.52, "C5–C10": 1.48, "C10–C12": 1.43, "C12–C13": 1.48, "C12–C16": 1.51}, "bader_charge_e": -0.7, "bader_charges_e": {"Ru1": -0.07, "C2": -0.23, "C5": -0.07, "C6": 0.03, "C10": -0.11, "C12": -0.09, "C13": -0.27, "C16": 0.01}, "work_function_eV": {"clean": 5.2, "with_it": 3.96}, "d_band_centre_of_the_bonded_atoms_when_clean_eV": -1.38, "largest_move_of_a_slab_atom_Å": 0.16, "wavenumbers_cm-1": "82i 96 104 109 111 157 177 201 205 216 234 273 300 323 360 380 396 444 488 543 556 712 761 813 848 918 945 962 974 984 998 1005 1027 1140 1216 1246 1277 1320 1334 1345 1349 1402 1404 1409 1425 1443 2581 2635 2743 2812 2853 2902 2907 2979 2996 3003 3030", "structure_Å": "Ru1 0.00 0.00 1.52; C2 4.96 0.19 1.79; H3 5.05 1.20 2.22; H4 5.96 -0.34 1.78; C5 3.83 -0.62 2.19; C6 2.88 -0.03 3.21; H7 3.25 -0.24 4.24; H8 1.86 -0.47 3.15; H9 2.79 1.06 3.09; C10 4.03 -2.09 2.18; H11 5.01 -2.42 2.53; C12 3.02 -3.10 2.16; C13 1.64 -2.87 1.70; H14 1.02 -2.08 2.20; H15 1.01 -3.80 1.83; C16 3.33 -4.42 2.83; H17 4.42 -4.61 2.86; H18 2.95 -4.41 3.87; H19 2.83 -5.27 2.32; Ru(s) 1.33 1.27 -0.23; Ru(s) 1.34 -1.48 -0.19; Ru(s) -1.30 1.38 0.07; Ru(s) -1.29 -1.50 0.06; Ru(s) 6.22 -0.07 -0.27; Ru(s) 3.58 -0.05 0.14; Ru(s) 3.64 -2.84 0.10; Ru(s) 1.31 -4.12 -0.26"}}, "run_times": ["a search for a fragment's poses with the learned potential PET-MAD (75 atoms): 625 s on 16 vCPUs (Intel Xeon).", "a search for a step's saddles with the learned potential PET-MAD, 2 runs (75 atoms): 889 to 1,017 s each on 16 vCPUs (AMD EPYC).", "rev-vdW-DF2 search for a saddle and its ends in our DFT code, with the learned potential PET-MAD choosing the steps, 3 runs (75 atoms): 428 to 1,071 s each on 16 vCPUs (AMD EPYC, Intel Xeon).", "rev-vdW-DF2 relaxation of a slab in our DFT code (56 atoms): 27 s on 16 vCPUs (AMD EPYC).", "rev-vdW-DF2 single point on a slab in our DFT code, with a search for lower electronic states, 3 runs (56 to 75 atoms): 19 to 386 s each on 16 vCPUs (AMD EPYC).", "r²SCAN+rVV10 single point on a slab in our DFT code, with a search for lower electronic states, 2 runs (56 to 75 atoms): 107 to 164 s each on 16 vCPUs (AMD EPYC).", "optB88-vdW single point on a slab in our DFT code, with a search for lower electronic states, 2 runs (56 to 75 atoms): 68 to 109 s each on 16 vCPUs (Intel Xeon).", "RPBE single point on a slab in our DFT code, with a search for lower electronic states, 2 runs (56 to 75 atoms): 29 to 43 s each on 16 vCPUs (AMD EPYC).", "searches for saddles and their ends with a learned potential, and not DFT (75 atoms): 35 s on one shared H100.", "rev-vdW-DF2 force constants of an adsorbate by finite differences in our DFT code, 4 runs (75 atoms): 264 to 718 s each on 16 vCPUs (AMD EPYC, Intel Xeon)."]}